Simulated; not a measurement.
{"formula": "Ag3In", "space_group": "Pm-3m", "property": "surface energy and work function", "of": {"face": "(1 0 0)", "terminations": ["AgIn, with 2 Ag at 2.09 Å beneath it as cut", "2 Ag, with AgIn at 2.09 Å beneath it as cut"]}, "method": {"name": "r²SCAN on a slab", "program": "dft", "known_error": "In our r²SCAN tests, work functions were 0.2 eV too low on average and up to 0.7 (37 faces of 16 crystals), and five elements' mean surface energies within 21% of measurement; compounds' are untested."}, "notes": ["The surface stress is rough: in our test on one face of a metal, it went from 0.8 to 1.9 N/m with the mesh and the thickness.", "The cut breaks 22.8 Ag–Ag (2.96 Å) and 22.8 Ag–In (2.96 Å) bonds per nm², for the two new faces together.", "The slab's two sides differ, so its energy and stress are their means, and any pair of numbers is in the order of the terminations.", "The slab is bare and stoichiometric. A learned potential (PET-OMat) chose its cut and starting positions, from which r²SCAN relaxed it, with its middle held. A reconstruction may have been missed, and no other thickness was tried.", "The remaining notes are on the crystal's structure and ground state.", "A real form can lie above another if it is made at high pressure or temperature. DFT can also misrank two forms, as r²SCAN puts rutile above anatase, and hcp Co above bcc."], "caution": "The crystal's structure or ground state is in some doubt; see the notes after the results.", "structure": {"cell": {"a": 4.186}, "sites": [["Ag", "3c", 0, 0.5, 0.5], ["In", "1a", 0, 0, 0]], "relaxed_in": "r²SCAN", "starting_structure": "a measured one from the Crystallography Open Database", "slab": {"atoms": 16, "thickness_A": 16.7, "surface_cell": {"a": 4.19, "b": 4.19, "gamma": 90.0}}}, "values": {"mean_surface_energy_J_per_m2": 0.91, "work_function_eV": [4.24, 4.09], "mean_tensile_surface_stress_averaged_over_directions_N_per_m": 0.8, "outer_atoms_move_out_from_slab_middle_A": [{"Ag": -0.11, "In": 0.12}, {"Ag": -0.1}]}, "ground_state": {"method": "r²SCAN", "program": "dft", "energy_above_hull_meV_per_atom": 13, "magnetic_order": "none"}, "notes_on_the_results": {"notes": ["Another cut of this face gives 1.0 J/m².", "The remaining notes are on the crystal's structure and ground state.", "The crystal lies 13 meV per atom above another structure of this formula, one built by analogy with a form of Au₃In, in space group Pmmn."]}, "run_times": {"this_property": ["The learned potential PET-OMat, screening and relaxations of candidate slabs, 3 runs (at most 112 atoms): from 26 s (1 face) to 71 s (8 faces) on 16 vCPUs (AMD EPYC), summing to 2.1 min.", "r²SCAN relaxation in a fixed cell, 6 runs (cell with vacuum): from 21 s (24 atoms, 49 k-points, 3 steps) to 5.2 min (40 atoms, 35 k-points, 3 steps) on 16 vCPUs, summing to 14 min.", "r²SCAN single point, 5 runs (cell with vacuum): from 30 s (24 atoms, 100 k-points) to 3.2 min (40 atoms, 70 k-points) on 16 vCPUs, summing to 9.0 min.", "r²SCAN single point, 6 runs: from 8 s (4 atoms, 2,704 k-points) to 48 s (16 atoms, 169 k-points, cell with vacuum) on 4 vCPUs (AMD EPYC), summing to 2.7 min.", "Together these used 6.8 vCPU-hours.", "These runs were for 6 cuts of its faces together."]}}